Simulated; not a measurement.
{"formula": "MnCu4Zn7", "space_group": "P-1", "property": "orbital make-up of the electronic states", "method": {"name": "r²SCAN, with Löwdin's projections of the states", "program": "our DFT code", "known_error": "In our tests on 61 crystals, our DFT code and VASP agreed within 0.05 eV on a centre and 1 point on a share nine times in ten, but another choice of orbitals often changes a share by 10 to 60% of itself, and typically moves a centre by 0.1 eV, or by 0.3 for an early metal's d and 0.7 for a metal's p."}, "notes": ["Our DFT code projects the states on free atoms' orbitals, made orthogonal by Löwdin's method, and our own script averages over energy, so counts and shares are approximate.", "A shell's centre is the mean energy of the middle 80% of its filled states, over all its element's atoms, and its marks are the means around their 10% and 90% points. Its count includes its share of the bonds, so a formally empty shell has one too.", "In our tests against measurement (in arXiv:1505.05245 and arXiv:2007.11150), r²SCAN put the d states of Zn and Cd 1.6 to 3.2 eV too high.", "Energies are from the Fermi level, and states are counted down to −12 eV, or −17 for Zn 3d. A shell may have gaps between its marks, so its centre is a mean and needn't be a level. Weight in a distant band can pull a mark far out, and the centre too.", "Densities of states are of both spins, and are converged to about 5%, except beside narrow peaks and in dips. Those at the Fermi level are averaged over about 0.1 eV, so beside a steep edge they take in its tail.", "The remaining notes are on the crystal's structure and ground state.", "A non-collinear magnetic order, of which none was calculated, may be lower.", "r²SCAN can give a metal moments that are too large, or that the real one lacks, and can choose the wrong order."], "caution": "Some of these results are doubtful; see the notes after them.", "structure": {"cell": {"a": 4.616, "b": 5.266, "c": 6.6, "alpha": 78.49, "beta": 83.64, "gamma": 89.84}, "sites": [["Mn", "1a", 0, 0, 0], ["Cu", "2i", 0.1081, 0.6669, 0.3338], ["Cu", "2i", 0.3906, 0.0815, 0.6682], ["Zn", "1c", 0, 0.5, 0], ["Zn", "2i", 0.1218, 0.1616, 0.3418], ["Zn", "2i", 0.3764, 0.5845, 0.6577], ["Zn", "2i", 0.4955, 0.751, 0.008]], "relaxed_in": "r²SCAN", "starting_structure": "a calculated one from the Alexandria database"}, "values": {"filled_shells": {"Mn 3d": {"electrons_per_atom": 5.8, "centre_eV": -3.19, "lower_mark_eV": -4.9, "upper_mark_eV": -1.2}, "Cu 3d": {"electrons_per_atom": 9.8, "centre_eV": -3.37, "lower_mark_eV": -4.4, "upper_mark_eV": -2.5}, "Zn 3d": {"electrons_per_atom": 10.0, "centre_eV": -7.84, "lower_mark_eV": -8.4, "upper_mark_eV": -7.3}}, "states_at_the_fermi_level_per_eV_per_atom": 0.27, "mean_states_per_eV_per_atom_in_ranges_from_the_fermi_level": {"−1.5 to 0 eV": 0.31, "−0.3 to 0 eV": 0.28, "0 to 0.3 eV": 0.28, "0 to 1.5 eV": 0.33}, "shares_at_the_fermi_level_percent": {"Mn 3d": 17, "Cu 3d": 9, "Zn 3d": 2, "the rest": 72}, "states_at_the_fermi_level_per_eV_per_atom_of_its_element": {"Mn 3d": 0.55, "Cu 3d": 0.072, "Zn 3d": 0.007}}, "ground_state": {"method": "r²SCAN", "program": "our DFT code", "energy_above_hull_meV_per_atom": 55, "magnetic_order": "antiferromagnetic"}, "notes_on_the_results": {"notes": ["Within 1.5 eV of the Fermi level the density of states, per eV and atom and averaged over about 0.1 eV, is highest (0.39) at +0.65 eV. Within 1.5 eV of the Fermi level it is lowest (0.27) at the Fermi level.", "The rest of the states lies in shells that aren't named, such as most elements' outer s, or in no orbital, as between the atoms. At the Fermi level it is so large that the named shells are a poor description. Most metals' empty p shells aren't projected on, so their neighbours' counts and shares take in part of that weight."]}, "run_times": {"this_property": ["Our DFT code, r²SCAN single point with density of states (24 atoms, 180 k-points, 10×10×10 k-mesh for the density of states, spin-polarised): 6.2 min on 16 vCPUs (Intel Xeon)."]}}